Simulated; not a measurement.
{"material": "amorphous Si₃N₄", "defect": "Ge in place of Si", "method": "These results are calculated by density functional theory, in the hybrid HSE06 unless a key names another functional. The film is modelled by 6 periodic cells, with no surface, which were chosen from 32 for a low energy, a wide gap and few dangling bonds. First learned NEP potentials quenched them from the melt at about 20 K/ps and a chosen density, with springs against gas molecules, and the learned PET-MAD-S 1.6 annealed those. r²SCAN then aged each by keeping whichever of over 100 local disturbances lowered it, and r²SCAN+rVV10 relaxed it to zero stress. Plain r²SCAN then relaxed its atoms once more. Each site is a random Si atom of a cell. The film only relaxes about the defect, and isn't melted or annealed with it, so an impurity that was there during growth may be bonded otherwise. Our plane-wave PAW DFT code relaxed each charge at fixed volume and spin, first in r²SCAN (500 eV) from distorted starts and from the neighbouring charges' structures, and then in HSE06 (450 eV) from the best of those, at Γ. Spin–orbit coupling and zero-point motion are left out. Charged cells have Kumagai and Oba's correction, and vertical levels that of Gake et al., both in our own code, with the film's dielectric constants from perturbation theory in r²SCAN, at Γ in one to three of its cells.", "known_error": "In our tests, mostly on vacancies, H and main-group guests in oxides and nitrides, a site's thermodynamic level in HSE06 moved by 0.05 eV in VASP at the same structures (root mean square), by 0.2 in a cell four times as large, and by 0.2 with 60% more starts, which moved a mean of six sites by 0.1. Most hardly moved, and a few by 1 eV or more. Those starts moved HSE06's vertical levels by 0.4 eV, and formation energies in both HSE06 and r²SCAN by 0.2, apart from two sites in Si₃N₄. Where we compared them, HSE06's gaps of such cells lay from about 1.5 eV under measured ones (SiO₂ and AlN) to about 1 over (Nb₂O₅), so whether a level near an edge is in a real film's gap isn't settled.", "check_against_measurements": "We found no measured level of an identified defect in an amorphous nitride. In HSE06, eleven vertical levels in amorphous oxides were 0.9 eV from measured absorption, photoemission and detrapping energies (root mean square), which misses our bar of 0.6, though an absorption also has the attraction that these leave out. The error in a change was 1.2 eV, against 2.1 for predicting none. HSE06's thermodynamic levels in two silicate glasses failed against redox potentials in melts: under 80% of pairs were in order, and changes were worse than predicting none. A melt compensates each charge and these cells don't, and the errors follow the defect's charge, by about 1 eV for each unit.", "definitions": "A level is the Fermi level at which two relaxed charges are equal in energy, whatever barrier lies between them. A vertical level keeps the atoms of its first charge, and has no attraction between electron and hole. Each method's edges are its own highest filled and lowest empty levels of the same cell with nothing added. They can be tail states, and they and the film's own traps can lie on the miscoordinated atoms that a fast quench leaves. U is the level at which a charge gains an electron less that at which it loses one. It is given only at sites where every carrier is on or beside the defect, and the spin on the Ge changes in both steps with no bond between anions made or broken, so its mean needn't be the difference of the mean levels. A carrier counts as spread if under about half of it lies in a sphere of 15 atoms' volume. So small a cell can't hold a shallow, hydrogen-like state. A state with no unpaired electron is spin-restricted. Each method has its own state of each charge, which is the lowest that it found, except that one with a spread carrier has to be 0.7 eV lower to count, and one with a carrier trapped elsewhere 0.5 eV. Charges that weren't tried can be lower, as the film itself can trap further carriers. A bond is any contact within 0.45 Å of the covalent radii's sum that no third atom bridges at over 80°. Formation energies have the Fermi level at the method's own valence edge, and exchange atoms with Ge and Si. They leave out what the glass itself gained, where undoing the defect shows a gain. If the Ge held all the change, its formal valence would be the charge plus 4. An atom's spin or share is that in its Voronoi cell.", "charges_tried": ["+1", "0", "−1", "−2"], "site": "5 of 6", "place_angstrom": [8.34, 9.19, 9.41], "bonds_of_the_Si_that_was_there_in_r2scan": "N at 1.72, N at 1.76, N at 1.77, N at 1.87 Å", "the_host_cells_atoms_by_number_of_bonds_in_r2scan": {"N": {"3": 62, "4": 2}, "Si": {"4": 46, "5": 2}}, "structure_before_relaxing_made_from_the_r2scan_host": {"lattice_angstrom": [[10.525, -0.231, 0.111], [-0.231, 10.888, -0.115], [0.111, -0.115, 10.634]], "positions_angstrom": {"N1": [6.14, 2.13, 5.63], "N2": [4.15, 8.65, 9.41], "N3": [0.0, 9.87, 6.11], "N4": [9.1, 1.1, 1.69], "N5": [2.66, 4.14, 2.03], "N6": [0.7, 3.73, 5.88], "N7": [0.6, 5.98, 2.21], "N8": [2.1, 9.37, 7.78], "N9": [10.3, 8.04, 4.06], "N10": [5.44, 8.87, 4.57], "N11": [0.12, 5.37, 7.87], "N12": [2.52, 6.54, 8.42], "N13": [10.25, 6.74, 10.46], "N14": [2.95, 8.1, 3.12], "N15": [2.86, 10.4, 5.28], "N16": [4.92, 2.4, 8.09], "N17": [0.61, 7.28, 6.35], "N18": [9.26, -0.08, 9.71], "N19": [9.66, 2.34, 9.97], "N20": [4.09, 3.38, 10.2], "N21": [3.01, 10.22, 1.38], "N22": [3.93, 6.18, 0.25], "N23": [1.98, 7.76, 0.43], "N24": [7.97, 9.68, 3.12], "N25": [8.22, 8.2, 5.68], "N26": [0.35, 0.19, 3.72], "N27": [6.12, 10.61, 1.55], "N28": [1.26, 1.12, 6.49], "N29": [5.15, 4.62, 6.05], "N30": [10.47, 2.83, 3.38], "N31": [7.03, 5.16, 3.85], "N32": [1.1, 1.26, 0.99], "N33": [8.49, 5.02, 9.68], "N34": [3.44, 2.35, 5.84], "N35": [2.41, 1.85, 3.49], "N36": [1.78, 5.57, 4.56], "N37": [8.13, 8.81, 0.47], "N38": [6.83, 9.54, 8.66], "N39": [6.42, 5.4, 0.99], "N40": [5.69, 7.95, 1.97], "N41": [5.95, 7.3, 7.39], "N42": [8.55, 3.98, 1.61], "N43": [3.24, 7.78, 5.89], "N44": [8.38, 3.35, 5.62], "N45": [6.32, 7.19, 10.03], "N46": [8.67, 6.76, 2.26], "N47": [4.72, 10.14, 7.23], "N48": [7.15, 2.58, 10.06], "N49": [4.84, 0.74, 3.73], "N50": [4.03, 1.66, 1.36], "N51": [7.44, 1.88, 3.26], "N52": [3.21, 0.65, 9.47], "N53": [7.64, 5.71, 6.67], "N54": [7.04, 10.66, 5.75], "N55": [5.97, 4.81, 8.76], "N56": [2.23, 3.36, 8.13], "N57": [9.67, 5.49, 4.77], "N58": [7.55, 1.21, 7.78], "N59": [4.93, 3.42, 3.47], "N60": [4.44, 6.27, 3.86], "N61": [1.66, 4.91, 10.36], "N62": [8.75, 7.65, 8.43], "N63": [0.15, 9.09, 1.59], "N64": [9.34, 1.27, 5.51], "Si65": [6.0, 5.54, 7.22], "Si66": [1.6, 10.38, 6.49], "Si67": [9.95, 9.41, 3.14], "Si68": [3.11, 4.68, 0.42], "Si69": [2.07, 8.8, 1.75], "Si70": [3.39, 1.04, 4.69], "Si71": [2.76, 0.76, 0.57], "Si72": [5.68, 3.25, 9.38], "Si73": [6.94, 5.61, 9.91], "Si74": [6.44, 10.62, 7.35], "Si75": [1.4, 4.75, 3.05], "Si76": [4.68, 0.23, 2.08], "Si77": [8.56, 3.54, 10.53], "Si78": [7.62, 5.35, 2.2], "Si79": [7.73, 0.42, 2.46], "Si80": [8.31, 1.43, 9.26], "Si81": [0.03, 0.45, 5.46], "Si82": [3.52, 10.02, 8.53], "Si83": [10.05, 1.04, 0.24], "Si84": [0.92, 6.4, 0.55], "Si85": [4.72, 7.88, 3.34], "Si86": [3.43, 2.38, 8.95], "Si87": [5.4, 6.75, 0.8], "Si88": [5.9, 2.08, 3.99], "Si89": [7.67, 7.37, 7.05], "Si90": [4.92, 2.91, 6.47], "Si91": [7.75, 1.63, 6.09], "Si92": [7.14, 9.31, 4.81], "Si93": [3.21, 7.25, 9.87], "Si94": [9.61, 6.15, 8.97], "Si95": [9.91, 2.84, 5.18], "Si96": [3.59, 2.8, 2.58], "Si97": [9.41, 7.81, 1.01], "Si98": [4.15, 9.3, 5.74], "Si99": [8.1, 4.95, 5.23], "Si100": [0.47, 5.53, 5.91], "Si101": [5.34, 4.91, 4.3], "Si102": [8.87, 2.61, 2.54], "Si103": [2.08, 7.7, 7.17], "Si104": [0.91, 1.52, 2.78], "Si105": [9.96, 6.51, 3.39], "Si106": [2.89, 6.87, 4.43], "Si107": [6.92, 9.07, 1.65], "Si108": [1.61, 4.97, 8.63], "Si109": [10.02, 8.13, 5.72], "Si110": [5.72, 8.21, 8.82], "Si111": [1.89, 2.71, 6.55], "Ge112": [8.34, 9.19, 9.41]}}, "gap_in_hse06_ev": 4.1, "gap_in_r2scan_ev": 3.12, "levels": [{"charges": "+1/0", "above_valence_edge_in_hse06_ev": 0.32, "below_conduction_edge_in_hse06_ev": 3.79, "above_valence_edge_in_r2scan_ev": -0.2, "notes_on_hse06": ["Here a carrier lies mainly on the film's atoms beyond the defect's first neighbours at charge +1, in a trap that the film has anyway or that the defect made."]}, {"charges": "0/−1", "above_valence_edge_in_hse06_ev": 2.95, "below_conduction_edge_in_hse06_ev": 1.16, "above_valence_edge_in_r2scan_ev": 2.19}, {"charges": "−1/−2", "above_valence_edge_in_hse06_ev": 2.08, "below_conduction_edge_in_hse06_ev": 2.03, "above_valence_edge_in_r2scan_ev": 1.53}, {"charges": "0/−2", "above_valence_edge_in_hse06_ev": 2.51, "below_conduction_edge_in_hse06_ev": 1.59, "above_valence_edge_in_r2scan_ev": 1.86}], "vertical_levels": [{"from_charge": "−1", "to_charge": "0", "above_valence_edge_in_hse06_ev": 1.56, "below_conduction_edge_in_hse06_ev": 2.55}, {"from_charge": "−1", "to_charge": "−2", "above_valence_edge_in_hse06_ev": 4.31, "below_conduction_edge_in_hse06_ev": -0.2, "notes_on_hse06": ["Here it lies within the conduction band."]}, {"from_charge": "−2", "to_charge": "−1", "above_valence_edge_in_hse06_ev": 0.73, "below_conduction_edge_in_hse06_ev": 3.37}], "u_by_charge_in_hse06_ev": {"−1": -0.87}, "gained_by_the_glass_itself_in_hse06_ev": 0.29, "gained_by_the_glass_itself_in_r2scan_ev": 0.31, "states_in_hse06": [{"charge": "+1", "unpaired_electrons": 1, "carriers": "some trapped elsewhere in the film", "lowest_of_the_charges_tried_at_fermi_levels": "below 0.32 eV", "formation_energy_in_r2scan_ev": 2.32, "correction_included_in_hse06_ev": 0.31, "bonds_of_the_added_Ge": "N at 1.81, N at 1.83, N at 1.88, N at 1.97 Å", "atoms_with_most_spin": [{"atom": "N11", "spin": 0.68, "from_the_added_atom_angstrom": 4.8, "bonds": "Si at 1.76, Si at 1.76 Å"}, {"atom": "N17", "spin": 0.22, "from_the_added_atom_angstrom": 4.5, "bonds": "Si at 1.75, Si at 1.79, Si at 1.80 Å"}], "other_minima": [{"uncorrected_energy_over_this_in_hse06_ev": 0.2, "unpaired_electrons": 1}], "unpaired_electrons_tried_in_either_method": [1], "starts": {"HSE06": 3, "r²SCAN": 17}, "largest_force_ev_per_angstrom": 0.052, "relaxed_positions_of_atoms_that_moved_over_0.15_angstrom": {"N1": [6.32, 2.16, 5.56], "N4": [8.94, 1.37, 1.59], "N24": [7.98, 9.47, 3.25], "N26": [0.19, 0.27, 3.75], "N27": [6.06, 10.76, 1.32], "N30": [10.68, 2.85, 3.29], "N31": [6.93, 5.35, 3.79], "N40": [5.7, 8.12, 1.94], "N41": [6.02, 7.11, 7.39], "N42": [8.64, 4.1, 1.64], "N44": [8.56, 3.47, 4.44], "N48": [7.15, 2.32, 10.35], "N51": [7.06, 2.18, 2.77], "N53": [7.7, 5.45, 6.59], "N54": [7.08, 10.48, 5.85], "N55": [6.07, 4.66, 8.79], "N57": [9.69, 5.7, 4.79], "N59": [4.8, 3.43, 3.59], "N62": [8.77, 7.51, 8.39], "N64": [9.29, 1.44, 5.66], "Si65": [6.07, 5.37, 7.21], "Si74": [6.37, 10.5, 7.41], "Si77": [8.68, 3.53, 10.64], "Si79": [7.21, 1.35, 1.33], "Si89": [7.72, 7.15, 7.02], "Si91": [7.67, 1.25, 6.11], "Si95": [10.0, 2.86, 5.0], "Si99": [8.12, 5.01, 4.98], "Si100": [0.53, 5.56, 5.7], "Si102": [8.71, 2.81, 2.77], "Si107": [6.99, 9.33, 1.78]}}, {"charge": "0", "unpaired_electrons": 0, "lowest_of_the_charges_tried_at_fermi_levels": "above 0.32 eV and below 2.51 eV", "formation_energy_in_r2scan_ev": 2.12, "bonds_of_the_added_Ge": "N at 1.81, N at 1.83, N at 1.89, N at 1.96 Å", "unpaired_electrons_tried_in_either_method": [0], "starts": {"HSE06": 1, "r²SCAN": 9}, "largest_force_ev_per_angstrom": 0.043, "relaxed_positions_of_atoms_that_moved_over_0.15_angstrom": {"N1": [6.33, 2.17, 5.56], "N4": [8.95, 1.35, 1.59], "N24": [7.96, 9.46, 3.23], "N26": [0.18, 0.27, 3.72], "N27": [6.06, 10.75, 1.31], "N30": [10.68, 2.85, 3.29], "N31": [6.93, 5.35, 3.79], "N40": [5.68, 8.1, 1.94], "N41": [6.02, 7.11, 7.39], "N44": [8.58, 3.49, 4.42], "N48": [7.15, 2.31, 10.35], "N51": [7.07, 2.17, 2.78], "N53": [7.69, 5.44, 6.59], "N54": [7.07, 10.48, 5.83], "N55": [6.07, 4.66, 8.79], "N57": [9.69, 5.72, 4.86], "N59": [4.81, 3.43, 3.58], "N62": [8.77, 7.47, 8.39], "N64": [9.28, 1.45, 5.63], "Si65": [6.06, 5.37, 7.21], "Si74": [6.38, 10.49, 7.4], "Si79": [7.22, 1.33, 1.33], "Si89": [7.73, 7.15, 7.01], "Si91": [7.67, 1.25, 6.11], "Si92": [7.16, 9.16, 4.77], "Si95": [10.02, 2.87, 4.99], "Si99": [8.13, 5.02, 4.98], "Si102": [8.72, 2.8, 2.77], "Si107": [6.98, 9.31, 1.77]}}, {"charge": "−1", "unpaired_electrons": 1, "carriers": "on or beside the defect", "formation_energy_in_r2scan_ev": 4.3, "correction_included_in_hse06_ev": 0.12, "bonds_of_the_added_Ge": "N at 1.89, N at 1.91, N at 1.91, N at 2.19 Å", "atoms_with_most_spin": [{"atom": "Ge112", "spin": 0.47}, {"atom": "N62", "spin": 0.18, "from_the_added_atom_angstrom": 2.2, "bonds": "Si at 1.68, Si at 1.68, Ge at 2.19 Å"}, {"atom": "N18", "spin": 0.12, "from_the_added_atom_angstrom": 1.9, "bonds": "Si at 1.70, Si at 1.74, Ge at 1.91 Å"}], "unpaired_electrons_tried_in_either_method": [1], "starts": {"HSE06": 1, "r²SCAN": 17}, "largest_force_ev_per_angstrom": 0.019, "relaxed_positions_of_atoms_that_moved_over_0.15_angstrom": {"N1": [6.33, 2.17, 5.57], "N4": [8.95, 1.41, 1.65], "N18": [9.22, 0.1, 9.87], "N19": [9.72, 2.46, 9.9], "N24": [7.96, 9.47, 3.23], "N25": [8.2, 8.06, 5.69], "N26": [0.19, 0.26, 3.72], "N27": [6.06, 10.76, 1.32], "N30": [10.71, 2.87, 3.3], "N31": [6.91, 5.33, 3.77], "N40": [5.68, 8.1, 1.94], "N41": [6.0, 7.1, 7.37], "N42": [8.63, 4.11, 1.67], "N44": [8.57, 3.46, 4.43], "N48": [7.14, 2.35, 10.37], "N51": [7.03, 2.19, 2.76], "N53": [7.61, 5.38, 6.53], "N54": [7.09, 10.49, 5.84], "N55": [6.06, 4.68, 8.79], "N57": [9.69, 5.7, 4.85], "N59": [4.78, 3.42, 3.6], "N62": [8.73, 7.25, 8.29], "N64": [9.29, 1.44, 5.63], "Si65": [6.02, 5.37, 7.2], "Si74": [6.43, 10.48, 7.43], "Si77": [8.67, 3.56, 10.67], "Si79": [7.22, 1.34, 1.33], "Si83": [10.03, 1.21, 0.32], "Si89": [7.71, 7.07, 6.97], "Si91": [7.68, 1.26, 6.12], "Si92": [7.17, 9.16, 4.78], "Si94": [9.63, 6.0, 8.97], "Si95": [10.03, 2.86, 4.98], "Si99": [8.11, 4.99, 4.96], "Si102": [8.69, 2.82, 2.78], "Si107": [6.99, 9.3, 1.75], "Ge112": [8.6, 9.15, 9.37]}}, {"charge": "−2", "unpaired_electrons": 0, "carriers": "on or beside the defect", "lowest_of_the_charges_tried_at_fermi_levels": "above 2.51 eV", "formation_energy_in_r2scan_ev": 5.84, "correction_included_in_hse06_ev": 0.51, "bonds_of_the_added_Ge": "N at 1.95, N at 2.04, N at 2.10 Å", "unpaired_electrons_tried_in_either_method": [0, 2], "starts": {"HSE06": 1, "r²SCAN": 30}, "largest_force_ev_per_angstrom": 0.01, "relaxed_positions_of_atoms_that_moved_over_0.15_angstrom": {"N1": [6.33, 2.16, 5.57], "N4": [9.32, 1.44, 2.15], "N18": [8.49, 0.4, 10.73], "N24": [8.0, 9.47, 3.2], "N30": [10.88, 3.01, 3.41], "N31": [6.9, 5.34, 3.74], "N35": [2.4, 1.71, 3.42], "N44": [8.54, 3.48, 4.43], "N48": [7.05, 2.72, 10.12], "N51": [7.07, 1.96, 2.74], "N53": [7.59, 5.43, 6.5], "N54": [7.1, 10.5, 5.84], "N57": [9.69, 5.69, 4.86], "N58": [7.55, 1.07, 7.91], "N62": [8.73, 7.31, 8.29], "N64": [9.29, 1.48, 5.61], "Si74": [6.44, 10.46, 7.44], "Si79": [7.64, 0.77, 1.67], "Si80": [8.09, 1.52, 9.46], "Si83": [9.94, 1.35, 0.52], "Si89": [7.71, 7.12, 6.97], "Si91": [7.7, 1.27, 6.17], "Si95": [10.04, 2.92, 4.97], "Si99": [8.1, 5.03, 4.94], "Si102": [8.56, 2.87, 2.82], "Ge112": [8.7, 9.18, 9.26]}}]}